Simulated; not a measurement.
{"film": "Cu", "face": "Cu(111)", "precursor": "Cu(hfac)2", "co_reactants": ["(CH3)3CNH2"], "abbreviations": {"Hhfac": "hexafluoroacetylacetone (enol), C5H2O2F6", "hfac": "hexafluoroacetylacetonate, C5HO2F6"}, "about": "A calculated cycle of thermal atomic layer deposition (ALD), in growth on one face of the film itself, so it says nothing of nucleation on another material. Its values are calculated, and use a measurement only where they say so. The precursor and the process may never have been tried, and volatility wasn't calculated. * marks an adsorbed species, (g) a gas and (s) a solid. Formulas show which atoms are joined, and no multiple bonds.", "caveat": "In rev-vdW-DF2's tests of this slab with Cl, CO and an adatom, a finer k-mesh than the energies' moved an energy of adsorption by up to 0.02 eV (1.4%), a wider cell (where the site was the same) by 0.03 eV (2.2%), and more held layers by 0.04 eV (3.0%), where the percentages are of those energies' mean size.", "series": ["Thermal ALD on Cu(111) with (CH3)3CNH2, in which the metal's precursor changes", "Thermal ALD on Cu(111) from Cu(hfac)2, in which the co-reactant changes", "Thermal ALD from Cu(hfac)2 and (CH3)3CNH2, in which the film or its face changes"], "conditions": "Cu(hfac)2 at 10 Pa for 2 s, then (CH3)3CNH2 at 100 Pa for 10 s, each followed by 5 s in vacuum.", "method": {"slab": "The slab was cut from the crystal at rev-vdW-DF2's lattice (a = 3.608 Å), and is 6.2 Å thick, with its lowest 50% of atoms held.", "dft": "Plane-wave PAW DFT in our DFT code. Each adsorbed fragment and each step was calculated alone on a slab about 11 to 14 Å wide. Learned potentials proposed poses and paths, and rev-vdW-DF2 gave the structures and the adsorbates' harmonic vibrations. r²SCAN+rVV10, optB88-vdW and RPBE are single points on those. optB88-vdW is close kin to rev-vdW-DF2, so their agreement shows little. RPBE has no dispersion, and can leave a molecule unbound on those structures, which acts as a false barrier to its landing, so its kinetics means little for bulky precursors.", "network": "The steps were listed by rule: the loss of each ligand, the scissions of small fragments, chosen transfers of H and of ligands, and the ways to volatile products. A step outside that list may be faster. A metal complex or silane that any of our cycles doses is taken only in the pose in which it lands, even where a step makes it on the face. Some have a form that is lower by 0.2 to about 2 eV, so such a step can be far too slow. A larger ligand breaks down only by the one or two routes that a rough search with the learned potential PET-MAD found easiest, and takes H in one order. That choice matters: for one Ru precursor, adding other cycles' carbon fragments cut the growth 7 to 600 times, and the precursor's own deposition thousands of times.", "rates": "Harmonic transition-state theory, on the adsorbates' own modes less a saddle's lowest, with those under 50 cm⁻¹ raised to that, and ideal gases with their full entropy. There's no tunnelling, and equivalent paths count once. Diffusion and a molecule's landing in its adsorbed state are assumed to have no barrier. An atom joins or leaves a solid, with no barrier, as a bare adatom. On a flat face a lone one usually lies well above the solid, so the last ligand may leave more easily at a real step or island. A metal atom can also do so with one of the face's O, as at a kink, and in a further run with one halogen. Either can give etching, which may or may not be real. Where DFT's layers of a compound film's own elements, or of Al or Zn, gather into islands, atoms also pass straight between those and the solids, which can speed etching as well as growth, though a step's values are a lone adatom's. Other atoms first have to leave theirs.", "simulation": "Our own mean-field rate equations, with 15 sites a nm² and nothing fitted to measurements, ran from the clean face for up to 100 cycles. Residues can go on building up for thousands, so even a growth that isn't marked as still changing may later fall, or stop. By-products never return, one with a metal, Si or B but no C or H leaves no faster than its vapour pressure in that functional allows (where it isn't also a reactant, and the calculated solids and 100 Pa of O2 can make it up; RPBE's is often many powers of ten above the others', and can give false etching), and the face keeps its structure. In a cycle, residues stay on top and block the face, and a solid that their chemical potentials favour is only noted. The precursor was also run by itself, on the steps that all its cycles on this face share, and once more with its metal's carbides, nitrides, oxides and phosphides free to grow and one atomic layer of the film within reach. Any carbon of its own can also become graphite, with no barrier, in a third such run, and in no other. In those three its own O, and its N except on a nitride, are crowded as its other fragments are. No other solid has a surface of its own, so the model can miss the growth of an oxide that ends a real window. The cycles ended sooner only where they repeated exactly, or were very slow to integrate. Any others are marked as still changing if their deposit varied by over 5% plus 0.005 atoms a nm² in the last 30, unless they swing. A swing's mean can depend on the time steps. Bare foreign adatoms that are under 1e-20 a site name no solid, unless the face also holds islands of them, or bare carbon chains.", "crowding": "A fragment's binding weakens as in DFT's layers of it, or of one with the same two or more atoms other than H, and steeply beyond the densest, which a small cell can make too sharp for a large ligand. Any other, and NH3, is raised by the layer's spreading pressure times its van der Waals footprint, and if it's volatile by at most its binding. Any attraction in DFT's layers is left out, unless single atoms gather into islands. A gas with a calculated vapour pressure counts as volatile above 1e-4 Pa, a sharp switch that can itself start or stop the growth. Only this cycle's own layers lend their curves, so another cycle on this face may crowd the same fragment differently. A molecule that may lie on top of the layer takes almost no room, so one that evaporates slowly can pile up past a layer. A metal complex's saddle is raised as its reactants are, and any other by the mean of its two sides. There are no hydrogen bonds between unlike species, so NH3 and H2O are hindered too much. In 5678 of our rev-vdW-DF2 calculations of a fragment or a saddle in a layer of another, made after this rule was chosen, the mean rise was 0.52 eV, and 0.80 eV by this rule, whose mean error was 0.50 eV (77% of the rises' mean size). 40% of those layers were of O, CO, Cl or F, and 75% on pure metals. A full layer can jam, since a step's products need their whole size in it, which can give a false lack of growth. Growth can be very sensitive to those sizes: making one residue 7% smaller cut one cycle's a hundredfold, and giving fragments that differ only in H their own sizes, in place of one, moved some onsets by over 200 K, in several functionals alike. The model also assumes that H crowds only H, that bare metal atoms crowd only each other, that a co-reactant's own O, N, halogen, Si, B, Al or Zn species crowd only each other (but for O beside a halide or oxide precursor), and that all the rest crowd each other. In DFT's layers those groups do crowd each other. The assumption stands in for a real layer's defects and for reactions on top of it, so the groups' amounts can add up to more than a real face holds. One further run has a single group. Where a layer was calculated in two cells, and its lone fragment binds more strongly in the wider one than in the narrower, that gain is left out, as is any smaller repulsion."}, "checks_against_measurements": ["This model missed our pass mark against published processes (70% of each outcome right, and temperatures within 50 K, better than guessing their median and 75% in order). So did an earlier version, whose cases guided its changes. It ran at its own doses, on flat faces, and is fitted to no case, but wasn't built blind to any. Growth counted, self-limited or not, at any temperature that the paper tried, unless one foreign solid stayed favoured. The figures are rev-vdW-DF2's. Its new cases are too few for a pass. Of 6 processes that grew the metal, it grew it in 3, but all of those are just old cases with one more dose. In 6 that grew an oxide or a nitride, it grew no metal, but nothing else either. For 7 precursors, its temperatures of decomposition were a mean 219 K from the published ones (42% of the absolute temperature; +162 K with its sign), or 120 K (23%; +40 K) if their carbon can become graphite, against 85 K for guessing their median. Many of the published ones are only upper bounds, and one is disputed. On the old cases, which are no test of the changes, it grew the metal in 19 of the 24 that did (RPBE in 4, and rev-vdW-DF2 in 2 if every adsorbate crowds every other), and wrongly in 3 of the 11 that didn't. It was off by 78 K (16%; +58 K) in 18 lowest reported temperatures of growth, against 47 K for guessing, and by 267 K (50%; +255 K) in 8 of decomposition, or 126 K (24%; +37 K) with graphite, against 86 K. Temperatures outside 50 to 650 °C count as those ends, and without graphite 9 of the 15 precursors didn't decompose below 650 °C. Most of the processes that grew the metal burn the ligands of Ru, Rh or Ir, and none confirms the model's growth from a chloride, or of a silicide or an aluminide.", "The model also missed our pass mark on published processes for Co, Cu, Ni, Pt, W and four nitrides, with no silicide or aluminide among them. They were listed beforehand, but the model was then changed after runs on closely related cycles, and a few weren't calculated. In rev-vdW-DF2 it grew the metal in 13 of 15 that did (7 if every adsorbate crowds every other, and 4 in RPBE), though two of those were only a Cu precursor's own decomposition. The count stayed at 13 until more of nitrogen's steps were added, which made it 14, but that came after these results had been seen, so the gain is no test. It grew the metal in just 2 of 12 more that had been set aside as poorer tests. It grew a conducting nitride in 2 of 10 that did, and only from 450 °C. Of 28 that gave an oxide, another nitride or nothing, it wrongly grew the conductor in 11 (4 with that crowding), and nothing in 14. With O₂ or O₃ as the only co-reactant, all 12 processes of Co, Cu, Ni and W really gave oxides, but it gave the metal in 7. It was off by a mean 122 K (23% of the absolute temperature; +89 K with its sign) in 11 lowest reported temperatures of growth, most of all on the nitrides, against 79 K for guessing their median. In 11 temperatures of decomposition, many only bounds and none on Cu or Ni, it was off by 264 K (51%; +264 K), or 135 K (26%; +84 K) with graphite, against 66 K. Those figures count as 650 °C the 2 that didn't grow below that, and the 7 that didn't decompose (1 with graphite).", "Against the tabulated enthalpies of 26 whole reactions of 12 precursors (halides, carbonyls and RuO₄), for each molecule of precursor, the mean absolute error was 1.57 eV (47% of the mean size) in rev-vdW-DF2, 1.59 (47%) in r²SCAN+rVV10, 1.94 (57%) in optB88-vdW and 1.76 (52%) in RPBE. Every one was too far uphill in every method, so the methods' spread doesn't show this error. VASP repeated three of them in all but RPBE, and was a further 0.05 to 0.36 eV uphill (2% to 13% of the error). In rev-vdW-DF2, 93 differences between them of over 0.3 eV (5.1 on average) were 15% off, and 95% had the right sign. So rev-vdW-DF2 missed our pass mark (0.5 eV and 15%). For 3 that burn two precursors' ligands, the mean absolute error was 5.53 eV (8.9% of the mean size) in rev-vdW-DF2, 4.46 (7.1%) in r²SCAN+rVV10, 5.67 (9.1%) in optB88-vdW and 4.88 (7.8%) in RPBE. So rev-vdW-DF2 missed our pass mark (the same).", "Against 15 barriers of small molecules on Ru, Rh, Ir and NiAl, derived from measurements (three are those of functionals that match molecular beams, one of them RPBE), the mean absolute error was 0.41 eV (46% of the mean size) in rev-vdW-DF2, 0.50 (55%) in r²SCAN+rVV10, 0.35 (39%) in optB88-vdW and 0.16 (18%) in RPBE. On average rev-vdW-DF2 put the 7 from the gas 0.56 eV (77%) too low, the 5 splittings on the surface 0.29 eV (31%) too low and the 3 recombinations 0.28 eV (22%) too high. In rev-vdW-DF2, 29 differences between them of over 0.2 eV (0.87 on average) were 58% off, and 86% had the right sign. So rev-vdW-DF2 missed our pass mark (0.2 eV and 25%, with differences under 50% off and 85% right in sign). RPBE met it. Trends between faces are barely tested. No measured case had a halogen, a precursor or a large ligand, or was on Mo or a silicide.", "Against 9 binding energies of H, O and small molecules on Ru, Rh and Ir, derived from measurements, the mean absolute error was 0.33 eV (29% of the mean size) in rev-vdW-DF2, 0.49 (43%) in r²SCAN+rVV10, 0.33 (29%) in optB88-vdW and 0.29 (25%) in RPBE. In rev-vdW-DF2, all of them were too strong. RPBE's error is mostly that of NH₃ and two alkanes, which it binds too weakly or not at all. In rev-vdW-DF2, 7 differences between them of over 0.2 eV (0.61 on average) were 25% off, and 100% had the right sign. So rev-vdW-DF2 missed our pass mark (0.2 eV and 25%, with differences under 50% off and 85% right in sign). Trends between faces are barely tested. No measured case had a halogen, a precursor or a large ligand, or was on Mo or a compound."], "this_network": {"fragments": 112, "steps": {"with a saddle": 174, "with an estimated top": 1, "dropped, since a fragment of theirs falls apart by itself": 1}, "layers": 18}, "how_steps_are_given": "Each functional's list is the reaction energy and the barrier (electronic, in eV), and log10 of the rate constant per second at 200, 300 and 400 °C. All are for the bare face, and count from reactants that lie apart, so crowding changes them. A rate is the constant times each reactant's coverage, and a landing's is for one site at its dose's pressure. The bonds and the prefactor are rev-vdW-DF2's, and the prefactor goes with the electronic barrier at 300 °C. The lists of fastest steps rank only scissions, chosen transfers and desorption, and not additions or most other reverse steps, which may be faster.", "cycle": {"simulation": "rev-vdW-DF2's at 400 °C", "outcome": "no growth of Cu, with solid C favoured", "route": "A closed route for one unit of film, which doesn't run at any useful rate. It's pieced together from the commonest steps in any of that simulation's cycles, with a preference for taking up a co-reactant and for ordinary by-products.", "net": {"reaction": "Cu(hfac)2(g) + 3 (CH3)3CNH2(g) → Cu(s) + Hhfac(g) + 3 CH3C(CH2)CH3(g) + 3 HCN(g) + 2 CO(g) + 6 HF(g)", "electronic energy, and free energy at 200, 300 and 400 °C with each gas at 1 bar, in eV": {"rev-vdW-DF2": [6.42, -2.96, -4.71, -6.46], "r²SCAN+rVV10": [7.86, -1.52, -3.27, -5.02], "optB88-vdW": [6.16, -3.22, -4.97, -6.72], "RPBE": [3.77, -5.6, -7.36, -9.11]}, "agreement": "The functionals agree on the sign at 300 °C, where they differ by up to 4.09 eV, or 81% of its mean size.", "by_other_methods": {"about": "Enthalpy at 298 K, partly from measurement. The gases and the solid's free atoms are in each method, in Gaussians, with rev-vdW-DF2's vibrations. The atoms condense by their elements' measured enthalpies of sublimation (CRC Handbook, 2000), and a compound forms from its elements in rev-vdW-DF2. It has no spin–orbit coupling, whose lowering of a heavy atom would put deposition further downhill. No rate or simulation uses it. Against the tabulated enthalpies of 12 reductions of gaseous halides and oxides by H₂, the mean absolute error was 0.46 eV (20% of the mean size) in ωB97M-V, 0.55 (23%) in ωB97M(2) and 0.35 (15%) in CCSD(T). So ωB97M-V missed our pass mark (0.5 eV and 15%). On the 26 reactions by which the slabs' methods were checked, the mean absolute error was 0.72 eV (21% of the mean size) in ωB97M-V, 0.85 (25%) in ωB97M(2) and 0.32 (9.4%) in CCSD(T). On the 3 that burn ligands, the mean absolute error was 1.68 eV (2.7% of the mean size) in ωB97M-V, 1.68 (2.7%) in ωB97M(2) and 0.32 (2.1%) in CCSD(T) (on the 1 that gave a value). No scored case had Rh or Ir.", "enthalpy_at_25_°C_eV": {"ωB97M-V": 4.89, "ωB97M(2)": 4.33}}}, "doses": [{"dose": "Cu(hfac)2", "sum": "Cu(hfac)2(g) + 3 NH* → Cu(s) + Hhfac(g) + 3 HCN(g) + 2 CO(g) + 6 F*", "steps": [{"step": "Cu(hfac)2(g) → Cu(hfac)2*", "rev-vdW-DF2": [-1.65, 0.0, 3.6, 3.5, 3.5], "r²SCAN+rVV10": [-2.08, 0.0, 3.6, 3.5, 3.5], "optB88-vdW": [-2.04, 0.0, 3.6, 3.5, 3.5], "RPBE": [0.42, 0.42, -5.9, -4.9, -4.2]}, {"step": "Cu(hfac)2* → Cu(hfac)* + hfac*", "rev-vdW-DF2": [0.04, 0.1, 11.5, 11.7, 11.9], "r²SCAN+rVV10": [-0.01, 0.11, 11.4, 11.6, 11.8], "optB88-vdW": [0.16, 0.16, 11.6, 11.8, 11.9], "RPBE": [-0.17, 0.04, 12.1, 12.2, 12.3], "bonds_at_the_saddle": "Cu–O 2.46 Å", "log10_prefactor": 12.6}, {"step": "Cu(hfac)* → Cu* + hfac*", "rev-vdW-DF2": [0.62, 0.69, 5.7, 7.0, 7.9], "r²SCAN+rVV10": [0.56, 0.67, 5.9, 7.1, 8.0], "optB88-vdW": [0.59, 0.63, 6.4, 7.5, 8.3], "RPBE": [1.07, 1.07, 1.6, 3.6, 5.0], "bonds_at_the_saddle": "Cu–O 3.89 Å", "log10_prefactor": 13.0}, {"step": "hfac* → CF2C(O)CHC(CF3)O* + F*", "rev-vdW-DF2": [0.14, 0.92, 3.3, 4.9, 6.0], "r²SCAN+rVV10": [-0.16, 0.85, 4.0, 5.5, 6.5], "optB88-vdW": [0.12, 0.87, 3.8, 5.3, 6.4], "RPBE": [0.69, 1.33, -1.2, 1.2, 2.9], "bonds_at_the_saddle": "C–F 1.93 Å", "log10_prefactor": 13.0}, {"step": "CF2C(O)CHC(CF3)O* → CF2C(O)CHC(CF2)O* + F*", "rev-vdW-DF2": [0.28, 0.85, 4.4, 5.9, 7.0], "r²SCAN+rVV10": [-0.02, 4.4, 5.9, 7.0], "optB88-vdW": [0.25, 0.81, 4.8, 6.2, 7.3], "RPBE": [0.7, 1.07, 2.0, 3.9, 5.3], "bonds_at_the_saddle": "C–F 1.96 Å", "log10_prefactor": 13.3}, {"step": "CF2C(O)CHC(CF2)O* → CF2C(O)CHC(CF)O* + F*", "rev-vdW-DF2": [0.34, 0.98, 3.4, 5.2, 6.4], "r²SCAN+rVV10": [0.24, 0.93, 4.0, 5.7, 6.8], "optB88-vdW": [0.33, 0.94, 3.9, 5.6, 6.8], "RPBE": [0.31, 1.06, 2.6, 4.5, 5.9], "bonds_at_the_saddle": "C–F 2.38 Å", "log10_prefactor": 13.8}, {"step": "CF2C(O)CHC(CF)O* → CC(O)CHC(CF2)O* + F*", "rev-vdW-DF2": [-0.28, 0.65, 7.1, 8.3, 9.1], "r²SCAN+rVV10": [-0.49, 0.6, 7.6, 8.7, 9.4], "optB88-vdW": [-0.3, 0.61, 7.5, 8.6, 9.4], "RPBE": [-0.17, 0.65, 7.1, 8.2, 9.1], "bonds_at_the_saddle": "C–F 2.14 Å", "log10_prefactor": 14.0}, {"step": "CC(O)CHC(CF2)O* → CHC(CF2)O* + CCO*", "rev-vdW-DF2": [-0.22, 0.79, 5.4, 6.8, 7.9], "r²SCAN+rVV10": [-0.25, 0.73, 6.1, 7.4, 8.3], "optB88-vdW": [-0.23, 0.81, 5.2, 6.7, 7.7], "RPBE": [-0.57, 4.9, 6.4, 7.5], "bonds_at_the_saddle": "C–C 2.06 Å", "log10_prefactor": 13.8}, {"step": "CHC(CF2)O* → CHC(CF)O* + F*", "rev-vdW-DF2": [-0.01, 0.57, 7.7, 8.6, 9.3], "r²SCAN+rVV10": [-0.27, 0.47, 8.7, 9.5, 10.1], "optB88-vdW": [-0.01, 0.54, 8.0, 8.9, 9.5], "RPBE": [0.15, 0.67, 6.6, 7.8, 8.6], "bonds_at_the_saddle": "C–F 2.17 Å", "log10_prefactor": 13.7}, {"step": "CHC(CF)O* → CHC(C)O* + F*", "rev-vdW-DF2": [0.05, 0.92, 3.9, 5.6, 6.8], "r²SCAN+rVV10": [-0.2, 0.9, 4.1, 5.8, 6.9], "optB88-vdW": [0.03, 0.89, 4.3, 5.9, 7.0], "RPBE": [0.19, 1.0, 3.1, 4.9, 6.2], "bonds_at_the_saddle": "C–F 2.03 Å", "log10_prefactor": 13.7}, {"step": "CHC(C)O* → CCO* + CH*", "rev-vdW-DF2": [-0.78, 0.61, 7.2, 8.3, 9.1], "r²SCAN+rVV10": [-0.88, 0.66, 6.7, 7.9, 8.8], "optB88-vdW": [0.59, 7.4, 8.5, 9.3], "RPBE": [-0.88, 0.56, 7.8, 8.8, 9.5], "bonds_at_the_saddle": "C–C 1.91 Å", "log10_prefactor": 13.7}, {"step": "NH* → H* + N*", "times": "3", "rev-vdW-DF2": [1.24, 2.1, -7.5, -3.9, -1.3], "r²SCAN+rVV10": [1.18, 2.16, -8.1, -4.4, -1.7], "optB88-vdW": [1.27, 2.15, -8.1, -4.3, -1.7], "RPBE": [1.27, 2.13, -7.8, -4.1, -1.5], "bonds_at_the_saddle": "N–H 1.69 Å", "log10_prefactor": 14.6}, {"step": "hfac* + H* → Hhfac*", "rev-vdW-DF2": [0.1, 0.88, 4.4, 6.0, 7.1], "r²SCAN+rVV10": [0.54, 1.17, 1.4, 3.5, 5.0], "optB88-vdW": [0.1, 0.91, 4.1, 5.8, 6.9], "RPBE": [-0.38, 0.68, 6.5, 7.8, 8.6], "bonds_at_the_saddle": "O–H 1.37 Å", "log10_prefactor": 13.7}, {"step": "Hhfac* → Hhfac(g)", "rev-vdW-DF2": [0.47, 0.47, 12.9, 13.1, 13.1], "r²SCAN+rVV10": [0.67, 0.67, 10.7, 11.8, 12.5], "optB88-vdW": [0.66, 0.66, 10.8, 11.9, 12.6], "RPBE": [-0.35, 0.0, 13.0, 13.1, 13.1], "log10_prefactor": 17.2}, {"step": "CCO* + H* → CHCO*", "times": "2", "rev-vdW-DF2": [0.02, 0.92, 4.1, 5.8, 6.9], "r²SCAN+rVV10": [0.14, 1.01, 3.1, 5.0, 6.2], "optB88-vdW": [-0.03, 0.96, 3.7, 5.4, 6.7], "RPBE": [-0.02, 0.93, 4.0, 5.7, 6.9], "bonds_at_the_saddle": "C–H 1.68 Å", "log10_prefactor": 13.9}, {"step": "CHCO* → CO* + CH*", "times": "2", "rev-vdW-DF2": [0.67, 1.33, -1.3, 1.0, 2.7], "r²SCAN+rVV10": [0.59, 1.29, -1.0, 1.3, 3.0], "optB88-vdW": [0.73, 1.4, -2.1, 0.4, 2.2], "RPBE": [0.79, 1.49, -3.0, -0.4, 1.5], "bonds_at_the_saddle": "C–C 1.99 Å", "log10_prefactor": 12.7}, {"step": "CO* → CO(g)", "times": "2", "rev-vdW-DF2": [0.93, 0.93, 6.4, 7.9, 9.0], "r²SCAN+rVV10": [1.14, 1.14, 4.1, 6.1, 7.4], "optB88-vdW": [0.86, 0.86, 7.1, 8.5, 9.5], "RPBE": [0.47, 0.47, 11.2, 11.9, 12.4], "log10_prefactor": 16.1}, {"step": "CH* + N* → HCN*", "times": "3", "rev-vdW-DF2": [-1.71, 0.59, 6.8, 7.9, 8.7], "r²SCAN+rVV10": [-1.46, 0.68, 5.8, 7.1, 8.0], "optB88-vdW": [-1.82, 0.58, 6.8, 7.9, 8.7], "RPBE": [-2.03, 0.6, 6.7, 7.8, 8.6], "bonds_at_the_saddle": "C–N 2.20 Å", "log10_prefactor": 13.1}, {"step": "HCN* → HCN(g)", "times": "3", "rev-vdW-DF2": [0.36, 0.36, 11.5, 12.1, 12.4], "r²SCAN+rVV10": [0.53, 0.53, 9.8, 10.7, 11.2], "optB88-vdW": [0.37, 0.37, 11.5, 12.0, 12.4], "RPBE": [-0.1, 0.0, 13.0, 13.1, 13.1], "log10_prefactor": 15.3}, {"step": "Cu* → Cu(s)", "reaction_energy_eV": {"rev-vdW-DF2": -0.81, "r²SCAN+rVV10": -0.97, "optB88-vdW": -0.76, "RPBE": -0.7}}]}, {"dose": "(CH3)3CNH2", "sum": "3 (CH3)3CNH2(g) + 6 F* → 3 CH3C(CH2)CH3(g) + 6 HF(g) + 3 NH*", "steps": [{"step": "(CH3)3CNH2(g) → (CH3)3CNH2*", "times": "3", "rev-vdW-DF2": [-0.9, 0.0, 5.0, 4.9, 4.9], "r²SCAN+rVV10": [-1.12, 0.0, 5.0, 4.9, 4.9], "optB88-vdW": [-0.99, 0.0, 5.0, 4.9, 4.9], "RPBE": [0.03, 0.03, -0.1, 0.2, 0.5]}, {"step": "(CH3)3CNH2* → CH3C(CH2)(CH3)NH2* + H*", "times": "3", "rev-vdW-DF2": [0.83, 1.48, -1.8, 0.7, 2.4], "r²SCAN+rVV10": [0.67, 1.42, -1.1, 1.3, 2.9], "optB88-vdW": [0.89, 1.58, -2.8, -0.2, 1.7], "RPBE": [1.1, 1.77, -4.9, -1.9, 0.2], "bonds_at_the_saddle": "C–H 1.77 Å", "log10_prefactor": 13.7}, {"step": "CH3C(CH2)(CH3)NH2* → CH3C(CH2)CH3* + NH2*", "times": "3", "rev-vdW-DF2": [0.12, 1.14, 3.2, 5.3, 6.7], "r²SCAN+rVV10": [0.04, 1.2, 2.6, 4.7, 6.2], "optB88-vdW": [0.06, 1.07, 4.0, 5.9, 7.2], "RPBE": [0.06, 1.01, 4.6, 6.4, 7.7], "bonds_at_the_saddle": "C–N 2.39 Å", "log10_prefactor": 15.3}, {"step": "CH3C(CH2)CH3* → CH3C(CH2)CH3(g)", "times": "3", "rev-vdW-DF2": [0.52, 0.52, 10.9, 11.7, 12.2], "r²SCAN+rVV10": [0.72, 0.72, 8.7, 9.9, 10.7], "optB88-vdW": [0.6, 0.6, 10.0, 10.9, 11.6], "RPBE": [-0.34, 0.0, 13.0, 13.1, 13.1], "log10_prefactor": 16.2}, {"step": "NH2* → NH* + H*", "times": "3", "rev-vdW-DF2": [0.41, 1.43, -0.4, 2.0, 3.6], "r²SCAN+rVV10": [0.29, 1.42, -0.2, 2.1, 3.7], "optB88-vdW": [0.45, 1.49, -1.1, 1.4, 3.1], "RPBE": [0.52, 1.57, -1.9, 0.7, 2.6], "bonds_at_the_saddle": "N–H 1.62 Å", "log10_prefactor": 14.5}, {"step": "F* + H* → HF*", "times": "6", "rev-vdW-DF2": [0.23, 1.08, 2.9, 4.8, 6.2], "r²SCAN+rVV10": [0.61, 1.38, -0.3, 2.2, 4.0], "optB88-vdW": [0.25, 1.1, 2.7, 4.7, 6.1], "RPBE": [-0.12, 0.96, 4.2, 5.9, 7.2], "bonds_at_the_saddle": "F–H 1.49 Å", "log10_prefactor": 14.4}, {"step": "HF* → HF(g)", "times": "6", "rev-vdW-DF2": [0.15, 0.15, 11.9, 12.1, 12.2], "r²SCAN+rVV10": [0.2, 0.2, 11.4, 11.6, 11.8], "optB88-vdW": [0.17, 0.17, 11.7, 11.9, 12.0], "RPBE": [0.02, 0.02, 13.0, 13.1, 13.1], "log10_prefactor": 13.4}]}]}, "competing_reactions": {"fastest_steps_of_each_reactant_and_ligand": {"Cu(hfac)2*": [{"step": "Cu(hfac)2* → Cu(hfac)* + hfac*", "values": "as above"}, {"step": "Cu(hfac)2* + H* → Cu(hfac)* + Hhfac*", "rev-vdW-DF2": [0.15, 5.1, 6.6, 7.7], "r²SCAN+rVV10": [0.53, 1.07, 2.7, 4.6, 6.0], "optB88-vdW": [0.25, 0.87, 4.8, 6.3, 7.4], "RPBE": [-0.54, 0.67, 6.9, 8.1, 8.9], "bonds_at_the_saddle": "Cu–O 2.40 Å, O–H 1.35 Å", "log10_prefactor": 14.0}, {"step": "Cu(hfac)2* → Cu(CF3C(O)CC(CF3)O)(hfac)* + H*", "rev-vdW-DF2": [0.36, 1.22, 1.7, 3.6, 5.0], "r²SCAN+rVV10": [0.08, 1.09, 3.0, 4.7, 5.9], "optB88-vdW": [0.46, 1.32, 0.6, 2.7, 4.2], "RPBE": [0.94, 1.64, -2.8, -0.1, 1.8], "bonds_at_the_saddle": "C–H 1.66 Å", "log10_prefactor": 14.3}, {"step": "Cu(hfac)2* → Cu(hfac)2(g)", "rev-vdW-DF2": [1.65, 1.65, 0.3, 3.3, 5.3], "r²SCAN+rVV10": [2.08, 2.08, -4.2, -0.5, 2.1], "optB88-vdW": [2.04, 2.04, -3.8, -0.1, 2.4], "RPBE": [-0.42, 0.0, 13.0, 13.1, 13.1], "log10_prefactor": 17.8}], "(CH3)3CNH2*": [{"step": "(CH3)3CNH2* → (CH3)3CNH2(g)", "rev-vdW-DF2": [0.9, 0.9, 8.1, 9.6, 10.6], "r²SCAN+rVV10": [1.12, 1.12, 5.8, 7.7, 9.0], "optB88-vdW": [0.99, 0.99, 7.2, 8.8, 10.0], "RPBE": [-0.03, 0.0, 13.0, 13.1, 13.1], "log10_prefactor": 17.6}, {"step": "(CH3)3CNH2* → CH3C(CH2)(CH3)NH2* + H*", "values": "as above"}], "hfac*": [{"step": "hfac* → CF2C(O)CHC(CF3)O* + F*", "values": "as above"}, {"step": "hfac* → CF3C(O)CC(CF3)O* + H*", "rev-vdW-DF2": [0.37, 1.15, 1.7, 3.6, 4.9], "r²SCAN+rVV10": [0.22, 1.15, 1.8, 3.6, 4.9], "optB88-vdW": [0.46, 1.26, 0.6, 2.6, 4.1], "RPBE": [0.62, 1.3, 0.2, 2.3, 3.8], "bonds_at_the_saddle": "C–H 1.70 Å", "log10_prefactor": 13.7}]}, "the_precursor_alone": {"about": "One dose and purge of the precursor on the clean face at 400 °C, in rev-vdW-DF2's simulation.", "gases_given_off_less_taken_up_per_nm2": {"Cu(hfac)2(g)": -2.0, "HF(g)": 1.2, "Hhfac(g)": 1.1, "C2H2(g)": 0.13, "H2(g)": 0.056, "C2H4(g)": 0.018}, "left_on_each_nm2": {"CF3C(O)CC(CF3)O*": 2.5, "F*": 0.67, "CCO*": 0.62}, "one_of_its_routes": "Cu(hfac)2(g) → Cu(s) + Hhfac(g) + CF3C(O)CC(CF3)O*", "steps": [{"step": "Cu(hfac)2(g) → Cu(hfac)2*", "values": "as above"}, {"step": "Cu(hfac)2* → Cu(hfac)* + hfac*", "values": "as above"}, {"step": "Cu(hfac)* → Cu* + hfac*", "values": "as above"}, {"step": "hfac* → CF3C(O)CC(CF3)O* + H*", "values": "as above"}, {"step": "hfac* + H* → Hhfac*", "values": "as above"}, {"step": "Hhfac* → Hhfac(g)", "values": "as above"}, {"step": "Cu* → Cu(s)", "values": "as above"}]}, "by_thermodynamics": {"about": "Each reactant's most favourable overall reaction by itself or with the film, whatever its rate, among the calculated solids and this network's gases, by rev-vdW-DF2's free energy at 300 °C.", "Cu(hfac)2": {"reaction": "4 Cu(s) + Cu(hfac)2(g) → 5 CuF2(s) + 8 C(s) + 2 CO2(g) + 2 HF(g)", "electronic energy, and free energy at 200, 300 and 400 °C with each gas at 1 bar, in eV": {"rev-vdW-DF2": [-5.39, -7.35, -7.71, -8.06], "r²SCAN+rVV10": [-7.94, -9.89, -10.25, -10.61], "optB88-vdW": [-6.79, -8.75, -9.11, -9.46], "RPBE": [-3.96, -5.91, -6.27, -6.63]}, "agreement": "The functionals agree on the sign at 300 °C, where they differ by up to 3.98 eV, or 48% of its mean size."}, "(CH3)3CNH2": {"reaction": "(CH3)3CNH2(g) → 5/4 C(s) + 1/2 N2(g) + 11/4 CH4(g)", "electronic energy, and free energy at 200, 300 and 400 °C with each gas at 1 bar, in eV": {"rev-vdW-DF2": [-0.53, -2.19, -2.48, -2.77], "r²SCAN+rVV10": [-0.49, -2.15, -2.44, -2.73], "optB88-vdW": [-0.62, -2.29, -2.58, -2.87], "RPBE": [-0.92, -2.58, -2.88, -3.17]}, "agreement": "The functionals agree on the sign at 300 °C, where they differ by up to 0.44 eV, or 17% of its mean size."}}, "decomposition_in_the_gas": {"method": "Single points in Gaussian bases in our DFT code, on PBE0-D3(BJ) structures, for the single steps that a search with the learned potential OrbMol-v2 found likeliest. Saddles have transition-state theory's rates, and bonds that break without one a ceiling, from rejoining at every collision. The rates are for 10 Pa of the vapour in 100 Pa of N2, and are forward ones alone, so less is lost where the products rejoin. Surfaces, chains and routes of several steps aren't counted, and can be far faster. Against 5 measured rates of silanes' and aluminium alkyls' eliminations at high pressure, the rates were off by a mean factor of 18.1 in ωB97M-V, 19.8 in PBE0-D3(BJ) and 86.0 in r²SCAN-D4. As free-energy barriers, in ωB97M-V, 8 differences between them of over 0.2 eV (0.68 on average) were 29% off, and 100% had the right sign. So ωB97M-V missed our pass mark (tenfold, with differences under 50% off and 85% right in sign). No transition metal's rate was checked, nor the slowing at low pressure. These rates aren't in the simulation.", "Cu(hfac)2": {"fastest_at_400_°C": "Cu(hfac)2 → Cu(hfac) + hfac", "log10 of a ceiling on the calculated channels' forward rate per second at 200, 300 and 400 °C": {"ωB97M-V": [-12.0, -6.1, -2.0], "PBE0-D3(BJ)": [-12.3, -6.5, -2.4], "r²SCAN-D4": [-9.9, -5.6, -2.3], "ωB97M(2)": [-8.6, -3.4, 0.3]}}, "(CH3)3CNH2": {"fastest_at_400_°C": "(CH3)3CNH2 → CH3C(CH3)NH2 + CH3", "log10 of a ceiling on the calculated channels' forward rate per second at 200, 300 and 400 °C": {"ωB97M-V": [-17.9, -11.6, -7.0], "PBE0-D3(BJ)": [-16.1, -9.9, -5.6], "r²SCAN-D4": [-13.8, -7.9, -3.9], "ωB97M(2)": [-18.6, -12.3, -7.6], "CCSD(T)": [-18.3, -11.8, -7.1]}}}}, "simulated_growth": {"about": "Simulated every 25 °C. Growth is the metal's atoms a nm² in the last cycle, and counts from 0.15. It's unlimited, as in chemical vapour deposition, if it's over 30 or if a dose of the precursor by itself still deposits over a quarter as much after 200 to 1,900 s of it, on the shared steps, which lack any traps or routes that this cycle's add. That deposit may then still be changing, by tenfold or more. What one reactant deposits otherwise is named at about that share, and etching is a net loss of the metal. Such rates assume an endless supply of gas. Self-limited growth needn't be saturated, since the cycle may clear the residues that stop a reactant by itself. A window is where growth is self-limited, the metal's share of the deposit is within 9 at.% of the film's, the precursor doesn't go on depositing with its residues, and no foreign solid is named. One is named only if it's favoured at the end of every dose (in unlimited growth, of the precursor's), among the elements and the incomplete set of compounds, nearly all binary, that were calculated. The face also has to hold over one atom a nm² of each of its foreign elements, even if only in whole ligands, so a solid may be favoured within a window too. Of several, the one that gains most for each of its atoms is named, though another may be more stable. All four functionals put every checked deposition from a halide, a carbonyl or RuO4 too far uphill, by about half of its enthalpy's mean size, so a lack of growth, or etching, may be false even where they agree.", "doubt": "As the precursor lands, a ligand already lets go of much of its hold on the metal, so its binding includes that, and its first barriers aren't those of the whole molecule. Whether a search finds such a form is partly chance, and can make similar precursors' binding differ by over 2 eV. The precursor's carbon has no sink in the model's main runs, so any that stays shuts the face, and limits the growth by assumption. A lack of deposition by the precursor alone, or a window's upper end, is therefore no sign that it's stable. In the other limit, if its carbon can also become graphite with no barrier, which may be too easy, the precursor alone still stops up to 650 °C in rev-vdW-DF2. Other residues, or fragments that don't reach bare C, can still shut the face, so that is no sign of stability either.", "rev-vdW-DF2": {"outcomes": {"50 to 75 °C": "no growth of Cu", "100 to 650 °C": "no growth of Cu, with solid C favoured"}, "°C": [100, 150, 200, 250, 300, 350, 400], "Cu in a cycle": [0, 0, 0, 0, 0, 0, 0], "Cu from the precursor alone, with no sink for its carbon": [0, 0, 0, 0, 0, 0, 0], "Cu from the precursor alone, if its residues can form solids, and its carbon graphite, with no barrier": [0, 0, 0, 0, 0, 0, 0], "C left in broken ligands by its first dose": [3.1, 10, 14, 14, 14, 14, 14], "at_400_°C_where_the_cycles_give_no_growth": {"left_on_each_nm2": {"CF3C(O)CC(CF3)O*": 2.5, "F*": 0.66, "CCO*": 0.62}, "most_limiting_step": "The face is still slowly filling with C, F and O, of which the doses remove less than they bring."}}, "r²SCAN+rVV10": {"outcomes": {"50 to 100 °C": "no growth of Cu", "125 to 650 °C": "no growth of Cu, with solid C favoured"}, "°C": [100, 150, 200, 250, 300, 350, 400], "Cu in a cycle": [0, 0, 0, 0, 0, 0, 0], "Cu from the precursor alone, with no sink for its carbon": [0, 0, 0, 0, 0, 0, 0], "Cu from the precursor alone, if its residues can form solids, and its carbon graphite, with no barrier": [0, 0, 0, 0, 0, 0, 0], "C left in broken ligands by its first dose": [3.9, 11, 14, 14, 12, 11, 10], "at_400_°C_where_the_cycles_give_no_growth": {"left_on_each_nm2": {"F*": 3.2, "CF3C(O)CC(CF3)O*": 1.6, "CCO*": 1.3}, "most_limiting_step": "The face is still slowly filling with C, F and O, of which the doses remove less than they bring."}}, "optB88-vdW": {"outcomes": {"50 to 100 °C": "no growth of Cu", "125 to 650 °C": "no growth of Cu, with solid C favoured"}, "°C": [100, 150, 200, 250, 300, 350, 400], "Cu in a cycle": [0, 0, 0, 0, 0, 0, 0], "Cu from the precursor alone, with no sink for its carbon": [0, 0, 0, 0, 0, 0, 0], "Cu from the precursor alone, if its residues can form solids, and its carbon graphite, with no barrier": [0, 0, 0, 0, 0, 0, 0], "C left in broken ligands by its first dose": [0.4, 4.8, 12, 14, 14, 14, 13], "at_400_°C_where_the_cycles_give_no_growth": {"left_on_each_nm2": {"CF3C(O)CC(CF3)O*": 2.4, "F*": 0.95, "CCO*": 0.81}, "most_limiting_step": "The face is still slowly filling with C, F and O, of which the doses remove less than they bring."}}, "RPBE": {"outcomes": {"50 to 625 °C": "no growth of Cu", "650 °C": "no growth of Cu, with solid C favoured"}, "°C": [100, 150, 200, 250, 300, 350, 400], "Cu in a cycle": [0, 0, 0, 0, 0, 0, 0], "Cu from the precursor alone, with no sink for its carbon": [0, 0, 0, 0, 0, 0, 0], "Cu from the precursor alone, if its residues can form solids, and its carbon graphite, with no barrier": [0, 0, 0, 0, 0, 0, 0], "C left in broken ligands by its first dose": [0, 0, 0, 0, 0, 0, 0], "at_400_°C_where_the_cycles_give_no_growth": {"left_on_each_nm2": {}, "most_limiting_step": "hfac* → CF3C(O)CC(CF3)O* + H*, in the dose and purge of Cu(hfac)2. Its barrier on the bare face is 1.30 eV. Made ten times faster both ways, it raises the growth a few cycles later from 4.6e-05 to 0.00018, the most of 10 tried that pile up no residue. Over the last 20 of 200 more cycles the mean growth is 0.00013 with that haste, and 4.4e-05 without."}}, "rev-vdW-DF2, if every adsorbate crowds every other": {"50 to 75 °C": "no growth of Cu", "100 to 650 °C": "no growth of Cu, with solid C favoured"}}, "one_simulated_cycle": {"about": "Cycle 100 of rev-vdW-DF2's simulation at 400 °C, on each nm². Only the largest amounts are given.", "doses": [{"dose": "Cu(hfac)2", "gases_given_off_less_taken_up": {}, "left_after_its_purge": {"CF3C(O)CC(CF3)O*": 2.5, "F*": 0.66, "CCO*": 0.62}}, {"dose": "(CH3)3CNH2", "gases_given_off_less_taken_up": {}, "left_after_its_purge": {"CF3C(O)CC(CF3)O*": 2.5, "F*": 0.66, "CCO*": 0.62}}]}, "simulated_window_up_to_400_°C": {"rev-vdW-DF2": "none", "r²SCAN+rVV10": "none", "optB88-vdW": "none", "RPBE": "none", "agreement": "No functional has one.", "rev-vdW-DF2, if every adsorbate crowds every other": "none"}}